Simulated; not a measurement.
{"formula": "CaTiO3", "space_group": "Pm-3m", "property": "refractive index and optical absorption", "method": {"name": "r²SCAN by independent particles, moved to HSE06's gap, without excitons, local fields, phonons or spin–orbit coupling", "program": "dft", "known_error": "In our tests on 54 crystals with direct gaps over 1.2 eV, it missed the refractive index measured below the gap by 3% on average, while Abbe numbers were about a quarter too high, and absorption near the edge was often only half the measured."}, "notes": ["The onsets share the error of HSE06's gap. In our tests on 25 oxides of early transition metals to which it gave 2 to 4 eV, HSE06 missed the measured gap, mostly an edge of absorption, by 0.4 eV on average, and was usually too wide.", "The remaining notes are on the crystal's structure and ground state.", "The gap in r²SCAN is typically 20 to 30% too narrow, by our tests."], "structure": {"cell": {"a": 3.852}, "sites": [["Ca", "1a", 0, 0, 0], ["Ti", "1b", 0.5, 0.5, 0.5], ["O", "3c", 0, 0.5, 0.5]], "relaxed_in": "r²SCAN", "starting_structure": "a calculated one from the Materials Project"}, "values": {"refractive_index_at_long_wavelengths": 2.21, "electronic_permittivity": 4.9, "refractive_index_at_589_nm": 2.3, "abbe_number": 20, "onset_of_direct_absorption_at_1_per_μm_eV": 3.93, "onset_above_band_gap_eV": 0.52, "onset_of_direct_absorption_at_10_per_μm_eV": 4.23, "direct_absorption_at_589_nm_per_μm": 0, "efficiency_of_an_ideal_solar_cell_0.5_μm_thick_by_direct_absorption_percent": 0.1}, "measured": ["Measured on CaTiO3 (Pnma): electronic permittivity 6 (300 K).", "Measured on CaTiO3 (perovskite, Pnma): refractive index 2.34 (at 589 nm).", "Measured on CaTiO3 (Pnma): refractive index 2.35 (average over directions).", "Measured on CaTiO3 (perovskite, orthorhombic, Pnma): refractive index 2.38 (at 589 nm)."], "ground_state": {"method": "r²SCAN", "program": "dft", "energy_above_hull_meV_per_atom": 66, "magnetic_order": "none"}, "notes_on_the_results": {"notes": ["Every transition is moved up by 1.12 eV, which makes the least direct gap 3.91 eV, as in HSE06. The band gap in HSE06 is 3.41 eV, and without phonons nothing is absorbed between the two.", "The transition across r²SCAN's least direct gap, at Γ, is allowed: its Kane energy 2|p|²/m is 1.0 eV, as a mean over polarisations. Several states lie at each end, and the Kane energy is summed over those at one end.", "Up to 11 eV, the mean ε₂, smoothed, has peaks of 9.3 at 6.0 eV and 6.0 at 8.6 eV.", "The remaining notes are on the crystal's structure and ground state.", "The crystal lies 66 meV per atom above another structure of this formula, a measured one (COD 1567488) in space group Pnma."]}, "run_times": {"this_property": ["HSE06 single point (5 atoms, 256 k-points): 6 s on 16 vCPUs (Intel Xeon).", "r²SCAN single point with independent-particle optics, 2 runs (5 atoms, 250 k-points): 3 s (1 k-point for the optics, 19 empty bands) and 7 s (24 empty bands) on 4 vCPUs (AMD EPYC).", "Together these used 2.3 vCPU-minutes."]}}